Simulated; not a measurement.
{"formula": "Ag2MgTiS4", "space_group": "I-4", "property": "phonon spectrum", "method": {"name": "harmonic phonons by finite displacements in r²SCAN", "program": "The DFT code for the forces and phonopy 4.13 for the interpolation, with our own scripts for the force constants and sums", "known_error": "In our tests of r²SCAN on insulators without moments, the highest optical frequency at Γ, without any longitudinal shift, was typically 1.3% from the measured one (91 crystals) and the entropy at 298 K 1.2% (62), with nine in ten within about 6 and 4%, but one soft polar mode was 30% too low."}, "notes": ["The force constants are from frozen waves at 4 distinct wavevectors, on a superlattice that is at least 11 Å across.", "The LO–TO splitting is from Born charges and ε∞ found by perturbation theory with r²SCAN.", "The optical frequencies at Γ are without the shift of the longitudinal modes.", "The sums over the modes are given whether or not the crystal survives to each temperature, and leave out anharmonicity and thermal expansion.", "An instability between the calculated wavevectors could be missed, as could a weak one to a uniform strain.", "The Debye temperature is that of a Debye spectrum with the same mean frequency, and can lie far from the usual one, which rests on the sound waves.", "The dispersion's lines are in the reciprocal axes of the conventional cell, and run from Γ up to the wave that doubles the primitive cell. A point with * is interpolated, which is least sure for the lowest branches, and can make a real mode imaginary. At ζ = 0 the longitudinal modes have their shift for that direction.", "Wavevectors q are in the reciprocal axes of the conventional cell.", "The remaining notes are on the crystal's structure and ground state.", "r²SCAN puts Cu's and Ag's filled d levels too high, so such a compound's gap is typically 0.6 to 1.1 eV too narrow, and can close."], "values": {"has_imaginary_modes": false, "highest_frequency_cm-1": 450, "optical_frequencies_at_gamma_cm-1": [35, 35, 56, 68, 96, 96, 166, 166, 194, 207, 208, 208, 230, 251, 322, 322, 334, 372, 405, 407, 407], "highest_longitudinal_frequency_at_gamma_cm-1": 450, "frequencies_at_zone_boundary_cm-1": {"q = (1/2, 1/2, 0)": [27, 34, 37, 46, 47, 54, 95, 95, 136, 141, 164, 175, 200, 206, 215, 223, 262, 308, 328, 332, 385, 419, 421, 425], "q = (0, 0, 1)": [30, 30, 42, 46, 46, 53, 98, 98, 144, 151, 161, 161, 203, 205, 205, 220, 268, 322, 323, 323, 391, 412, 412, 444], "q = (1/2, 0, 1/2)": [33, 34, 42, 52, 56, 66, 88, 103, 128, 151, 154, 177, 199, 210, 221, 223, 250, 318, 327, 330, 381, 407, 419, 440]}, "dispersion_cm-1": {"(ζ, 0, 0)": {"ζ = 0": [0, 0, 0, 35, 35, 56, 68, 96, 99, 166, 171, 194, 207, 208, 209, 230, 251, 322, 331, 334, 372, 405, 407, 450], "ζ = 1/4*": [23, 25, 36, 41, 54, 60, 76, 97, 100, 158, 167, 186, 200, 212, 217, 228, 250, 321, 327, 334, 376, 406, 411, 447], "ζ = 1/2*": [32, 39, 40, 47, 60, 67, 89, 101, 122, 148, 162, 177, 197, 213, 220, 222, 250, 316, 326, 333, 381, 408, 422, 438], "ζ = 3/4*": [32, 38, 44, 46, 54, 56, 93, 102, 138, 151, 158, 169, 199, 209, 214, 220, 260, 316, 325, 331, 386, 410, 422, 435], "ζ = 1": [30, 30, 42, 46, 46, 53, 98, 98, 144, 151, 161, 161, 203, 205, 205, 220, 268, 322, 323, 323, 391, 412, 412, 444]}, "(ζ, ζ, 0)": {"ζ = 0": [0, 0, 0, 35, 35, 56, 68, 96, 99, 166, 171, 194, 207, 208, 209, 230, 251, 322, 331, 334, 372, 405, 407, 450], "ζ = 1/8*": [17, 22, 33, 38, 43, 57, 73, 96, 99, 164, 166, 189, 201, 210, 216, 229, 250, 321, 329, 333, 374, 405, 409, 448], "ζ = 1/4*": [28, 33, 36, 43, 58, 66, 85, 97, 106, 154, 163, 183, 195, 212, 221, 225, 252, 317, 329, 331, 379, 408, 414, 442], "ζ = 3/8*": [28, 36, 38, 45, 51, 60, 94, 95, 125, 145, 163, 177, 194, 213, 217, 223, 258, 311, 328, 331, 383, 414, 418, 432], "ζ = 1/2": [27, 34, 37, 46, 47, 54, 95, 95, 136, 141, 164, 175, 200, 206, 215, 223, 262, 308, 328, 332, 385, 419, 421, 425]}, "(0, 0, ζ)": {"ζ = 0": [0, 0, 0, 35, 35, 56, 69, 96, 96, 166, 166, 195, 208, 208, 217, 230, 251, 322, 322, 346, 372, 407, 407, 447], "ζ = 1/4*": [13, 13, 31, 36, 36, 55, 74, 96, 96, 166, 166, 192, 208, 208, 214, 229, 254, 322, 322, 340, 377, 407, 407, 447], "ζ = 1/2*": [24, 24, 39, 39, 44, 53, 94, 97, 97, 164, 164, 183, 207, 207, 208, 226, 261, 323, 323, 331, 384, 409, 409, 445], "ζ = 3/4*": [29, 29, 44, 44, 44, 53, 97, 97, 122, 162, 162, 168, 205, 206, 206, 222, 266, 323, 323, 325, 389, 411, 411, 444], "ζ = 1": [30, 30, 42, 46, 46, 53, 98, 98, 144, 151, 161, 161, 203, 205, 205, 220, 268, 322, 323, 323, 391, 412, 412, 444]}}, "density_of_states": {"bin_width_cm-1": 25, "percent_of_modes": [1, 17, 8, 7, 3, 5, 7, 6, 13, 1, 4, 0, 4, 8, 0, 4, 8, 4]}, "mean_frequency_cm-1": 199, "mean_frequency_by_element_cm-1": {"Ag": 66, "Mg": 246, "Ti": 270, "S": 237}, "debye_temperature_of_the_mean_frequency_K": 383, "widest_gap_cm-1": 38, "branch_groups": [{"branches": 16, "range_cm-1": [0, 230], "kinetic_energy_percent": {"S": 46, "Ag": 37}}, {"branches": 1, "range_cm-1": [249, 268], "kinetic_energy_percent": {"S": 96}}, {"branches": 3, "range_cm-1": [306, 346], "kinetic_energy_percent": {"Mg": 53, "S": 47}}, {"branches": 1, "range_cm-1": [372, 391], "kinetic_energy_percent": {"S": 85, "Mg": 15}}, {"branches": 3, "range_cm-1": [405, 450], "kinetic_energy_percent": {"S": 50, "Ti": 49}}], "zero_point_energy_meV_per_atom": 37.1, "vibrational_free_energy_meV_per_atom": {"50 K": 36, "100 K": 30, "200 K": 9, "298 K": -22, "600 K": -158, "1000 K": -398}, "vibrational_entropy_J_per_K_mol_atoms": {"50 K": 6.4, "100 K": 14.0, "200 K": 26.0, "298 K": 34.6, "600 K": 51.1, "1000 K": 63.6}, "isochoric_heat_capacity_J_per_K_mol_atoms": {"50 K": 8.1, "100 K": 14.1, "200 K": 20.3, "298 K": 22.5, "600 K": 24.3, "1000 K": 24.7}, "isochoric_specific_heat_at_298_K_J_per_g_K": 0.433, "mean_on_site_force_constant_N_per_m": {"Ag": 44, "Mg": 103, "Ti": 271, "S": 129}, "rms_displacement_along_one_axis_at_298_K_Å": {"Ag": 0.189, "Mg": 0.141, "Ti": 0.112, "S": 0.138}, "rms_displacement_along_one_axis_at_0_K_Å": {"Ag": 0.057, "Mg": 0.064, "Ti": 0.047, "S": 0.058}, "rms_displacement_by_axis_at_298_K_Å": {"Ag": {"c": 0.196, "perpendicular to c": 0.185}, "Mg": {"c": 0.14, "perpendicular to c": 0.141}, "Ti": {"c": 0.111, "perpendicular to c": 0.113}, "S": {"c": 0.144, "perpendicular to c": 0.135}}}, "structure": {"cell": {"a": 5.747, "c": 10.998}, "sites": [["Ag", "2a", 0, 0, 0], ["Ag", "2c", 0, 0.5, 0.25], ["Mg", "2b", 0, 0, 0.5], ["Ti", "2d", 0, 0.5, 0.75], ["S", "8g", 0.2212, 0.2632, 0.6307]], "relaxed_in": "r²SCAN", "starting_structure": "a calculated one from the Alexandria database"}, "ground_state": {"method": "r²SCAN", "program": "dft", "energy_above_hull_meV_per_atom": 27, "magnetic_order": "none"}, "notes_on_the_results": {"notes": ["The zone's boundary is listed only where a wave doubles the cell. The softest mode there has 82% of its kinetic energy on Ag and 17% on S. Ag moves furthest."]}, "run_times": {"this_property": ["r²SCAN single point, 15 runs (8 atoms, 128 k-points): 15 to 27 s each on 4 vCPUs (AMD EPYC), summing to 5.7 min.", "r²SCAN single point, 44 runs (16 atoms, 64 k-points): 11 to 21 s each on 16 vCPUs (AMD EPYC), summing to 11 min.", "r²SCAN DFPT permittivity and Born charges with their ground state (8 atoms, 75 k-points, further k-points of its own for the field's response): 16 s on 16 vCPUs (AMD EPYC).", "phonopy, phonon spectrum and thermal properties from given force constants (8 atoms): 2 s on 4 vCPUs (AMD EPYC).", "phonopy, phonon density of states from given force constants (8 atoms): 2 s on 4 vCPUs (AMD EPYC).", "phonopy, phonon dispersion from given force constants (8 atoms): 1 s on 4 vCPUs (AMD EPYC).", "Together these used 3.3 vCPU-hours."]}}